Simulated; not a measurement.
{"property": "core-level binding energies and their shifts (XPS)", "surface": "bare Ta(110)", "species": "WF6 (tungsten hexafluoride), after a reaction on the surface. It is split into F4W (bonded to the surface's Ta) and 2 × F (bonded to the surface's Ta). Within the adsorbate 2 W–F bonds opened.", "structure_from": "r²SCAN+rVV10 in our DFT code relaxed it, after a search with a learned potential. That search was for the whole adsorbate and met this product on the way, so other products may lie lower, and the barrier to it wasn't calculated. In that functional it lies at -6.19 eV from the clean slab and the free adsorbate.", "series": ["Core levels of the products of the adsorption of compounds of W on bare Ta(110), changing the ligands", "Core levels of the products of the adsorption of the compounds MF6 on bare Ta(110), changing the central atom M", "Core levels of the products of the adsorption of WF6 on the close-packed faces of bare metals, changing the metal"], "slab": "The slab was cut from the bulk crystal, with 4 atomic layers. The lowest 2 are held at the bulk's places. Here its cell has 64 Ta, W and 6 F in all, on 1.23 nm², which makes 0.81 of the added species per nm².", "definition": "A binding energy is the energy that takes one electron out of that atom's core shell, with the other electrons relaxed and the nuclei held, as in the main line of an X-ray photoelectron spectrum (XPS). It counts from the Fermi level. For a shift from a gas, the clean face's work function is added. A shift is this line less the other, so that a positive one is a higher binding energy. Its initial-state part is the change in the depth of the shell's Kohn–Sham level without a hole, and its final-state part is the rest, which is negative where the hole is better screened. Satellites, multiplets and vibrations are left out.", "method": "Plane-wave PAW DFT in VASP 6.6.1, in r²SCAN, RPBE and PBEsol, all on that one structure, with a cutoff of 450 eV, real-space projectors, Gaussian smearing of 0.15 eV, a shifted 3×3 mesh, and the Coulomb kernel cut off across the vacuum. The PAW files are Ta_pv, W_sv_GW and F. Each energy is the difference of two self-consistent total energies, with and without the hole (ΔSCF). The hole is spherical and has no spin, and the rest of the core is frozen. The runs have no spin. The electron goes to the Fermi level. Our own classical correction, for a charge and its mirror image with the calculated dipole, takes out the repulsion of the hole's periodic images. Charges are Bader's, from critic2, and count the hole's own. They're only a rough guide to a shift, since a hole makes its atom's basin swell, and the border between two atoms of one element moves easily. So a species' gain of Bader electrons overstates what the hole draws from the slab, most of all where its atom is bonded to the surface. A bond here is a distance within about 0.4 Å of the sum of two covalent radii.", "scale": "The calculation gives only differences, so each functional is made to match one measured line of each element, which no shift depends on: W 4f7/2 at 31.4 eV from the Fermi level in tungsten (as given by the X-Ray Data Booklet); F 1s at 694.31 eV in HF gas (as given by Beach, 1985); Ta 4f7/2 at 21.6 eV from the Fermi level in tantalum (as given by the X-Ray Data Booklet).", "known_errors": "Our lab check was on faces of metals, clean and with atoms or small molecules. r²SCAN missed 19 measured shifts of the substrate's own top atoms by 0.07 eV on average, or 20% of their mean size (RPBE by 0.06 eV and PBEsol by 0.06 eV), and by 0.1 at most, and had the right sign in 15 of the 15 of 0.2 eV or more. It missed 34 binding energies by 0.20 eV on average, or 0.05% (RPBE by 0.26 eV and PBEsol by 0.27 eV), and by 0.7 at most. In a change of those from one species or surface to another it missed by 0.29 eV, or 23% of the changes' mean size. That met our own marks. It had no case like this one, with such a species on this sort of substrate, so these values' errors may be larger. A transition metal's own line in a compound is less sure: r²SCAN missed 6 measured shifts of Ti, Cr, Fe and Co between gases by 0.45 eV on average, or 18% (HSE06 by 0.30 eV). The scale of W is set in a metallic crystal, and carries over to other materials less well. On such scales r²SCAN's binding energies of gases were off from measurements by -0.1 to +0.1 eV for Sn, -1.2 to -0.3 eV for Ti, -1.1 to -0.3 eV for Cr, +0.3 to +0.4 eV for Fe and +0.2 to +0.9 eV for Co (at most 0.3%), and no other element was tested. A distance between such a line and another element's has that error too, and shifts between like compounds should be surer. On the molecules by which we chose the PAW files, r²SCAN's shifts differed on average from those of all-electron PySCF, whose whole core relaxes, by 0.07 eV for W (1%; 4 molecules; 0.03 eV in the final-state part alone), 0.03 eV for F (3%; 8 molecules; 0.01 eV in the final-state part alone) and 0.19 eV for Ta (6%; 3 molecules; 0.07 eV in the final-state part alone). In tests on Al, Cu or Ru, a line moved by 0.02 eV on average and 0.07 at most with the holes twice as far apart, at the same coverage (6 holes, in PBEsol); by 0.01 eV on average and 0.02 at most with a finer k-mesh (6 holes, in PBEsol); by 0.04 eV on average and 0.14 at most with a cutoff of 600 eV and exact projectors (6 holes, in r²SCAN). At the top of a tall species the holes' distance moved one by 0.11 eV. No thicker slab of a metal was tested. No shift of a surface species from a free molecule was checked against measurements, and such a one also has the error of the face's vacuum level. The lines are for this coverage, and include the field of the species in the other cells. In three PBEsol tests outside metals, a quarter of the coverage moved a line by 0.14 to 0.37 eV, or 14 to 27% of the species' change to the vacuum level. A line also depends on its structure: bonds 0.02 Å shorter moved one molecule's Hf 4f by 0.22 eV.", "substrate": {"about": "Its own lines are of a hole in a supercell of 64 atoms of the bulk crystal, at the slab's calculated lattice. The scales' crystals have lattices of their own, so even a pure metal's line can differ a little from the one that sets its scale.", "binding_energy_eV": {"Ta 4f7/2": {"r²SCAN": 21.57, "RPBE": 21.57, "PBEsol": 21.57}}, "clean_face's_work_function_eV": {"r²SCAN": 4.89, "RPBE": 4.66, "PBEsol": 4.88}, "work_function_with_the_species_in_r²SCAN_eV": 4.78}, "lines": [{"line": "W 4f7/2", "atom": "W1", "which_is": "W in F4W, bonded to 4 F, and to Ta of the surface", "atoms_like_it_with_itself": 1, "bond_lengths_ang": {"F": [1.87, 2.01, 2.02, 2.02], "surface Ta": [2.61]}, "height_over_the_clean_face's_outermost_heavy_atom_ang": 2.2, "binding_energy_eV": {"r²SCAN": 32.37, "RPBE": 32.33, "PBEsol": 32.33}, "shifts": [{"from": "free WF6's W bonded to 6 F", "eV": {"r²SCAN": -8.61, "RPBE": -8.19, "PBEsol": -7.96}, "initial-state_part_in_r²SCAN_eV": -4.17, "final-state_part_in_r²SCAN_eV": -4.44}], "in_r²SCAN": {"bader_charge_without_and_with_the_hole_e": [1.28, 0.94], "species'_gain_of_bader_electrons_with_the_hole": 1.23, "correction_for_the_hole's_images_already_included_eV": 0.0}}, {"line": "F 1s", "atom": "F2", "which_is": "F, bonded to 3 Ta of the surface", "atoms_like_it_with_itself": 2, "bond_lengths_ang": {"surface Ta": [2.17, 2.2, 2.23]}, "height_over_the_clean_face's_outermost_heavy_atom_ang": 1.3, "binding_energy_eV": {"r²SCAN": 685.41, "RPBE": 685.35, "PBEsol": 685.48}, "shifts": [{"from": "free WF6's F bonded to W", "eV": {"r²SCAN": -3.1, "RPBE": -3.13, "PBEsol": -2.98}, "initial-state_part_in_r²SCAN_eV": -0.08, "final-state_part_in_r²SCAN_eV": -3.02}], "in_r²SCAN": {"bader_charge_without_and_with_the_hole_e": [-0.77, -0.09], "species'_gain_of_bader_electrons_with_the_hole": 0.4, "correction_for_the_hole's_images_already_included_eV": 0.0}}, {"line": "F 1s", "atom": "F3", "which_is": "F in F4W, bonded to W, and to Ta of the surface", "atoms_like_it_with_itself": 3, "bond_lengths_ang": {"W": [2.02], "surface Ta": [2.12]}, "height_over_the_clean_face's_outermost_heavy_atom_ang": 2.4, "binding_energy_eV": {"r²SCAN": 685.29, "RPBE": 685.27, "PBEsol": 685.38}, "shifts": [{"from": "free WF6's F bonded to W", "eV": {"r²SCAN": -3.21, "RPBE": -3.2, "PBEsol": -3.07}, "initial-state_part_in_r²SCAN_eV": -0.36, "final-state_part_in_r²SCAN_eV": -2.85}], "in_r²SCAN": {"bader_charge_without_and_with_the_hole_e": [-0.72, -0.05], "species'_gain_of_bader_electrons_with_the_hole": 0.65, "correction_for_the_hole's_images_already_included_eV": -0.01}}, {"line": "F 1s", "atom": "F4", "which_is": "F in F4W, bonded to W", "atoms_like_it_with_itself": 1, "bond_lengths_ang": {"W": [1.87]}, "height_over_the_clean_face's_outermost_heavy_atom_ang": 3.2, "binding_energy_eV": {"r²SCAN": 684.37, "RPBE": 684.41, "PBEsol": 684.47}, "shifts": [{"from": "free WF6's F bonded to W", "eV": {"r²SCAN": -4.14, "RPBE": -4.07, "PBEsol": -3.99}, "initial-state_part_in_r²SCAN_eV": -1.3, "final-state_part_in_r²SCAN_eV": -2.84}], "in_r²SCAN": {"bader_charge_without_and_with_the_hole_e": [-0.64, 0.01], "species'_gain_of_bader_electrons_with_the_hole": 0.81, "correction_for_the_hole's_images_already_included_eV": -0.03}}, {"line": "Ta 4f7/2", "atom": "Ta5", "which_is": "surface Ta bonded to 10 Ta, and to F and W of the species", "atoms_like_it_with_itself": 1, "bond_lengths_ang": {"Ta": "2.79 to 3.39", "species F": [2.23], "species W": [2.61]}, "height_over_the_clean_face's_outermost_heavy_atom_ang": 0.0, "binding_energy_eV": {"r²SCAN": 22.14, "RPBE": 22.08, "PBEsol": 22.07}, "shifts": [{"from": "the substrate's own line", "eV": {"r²SCAN": 0.57, "RPBE": 0.51, "PBEsol": 0.51}, "initial-state_part_in_r²SCAN_eV": 0.56, "final-state_part_in_r²SCAN_eV": 0.01}], "in_r²SCAN": {"bader_charge_without_and_with_the_hole_e": [0.42, -0.32], "correction_for_the_hole's_images_already_included_eV": 0.0}}, {"line": "Ta 4f7/2", "atom": "Ta6", "which_is": "surface Ta bonded to 10 Ta, and to 2 F of the species", "atoms_like_it_with_itself": 1, "bond_lengths_ang": {"Ta": "2.79 to 3.30", "species F": [2.17, 2.2]}, "height_over_the_clean_face's_outermost_heavy_atom_ang": 0.0, "binding_energy_eV": {"r²SCAN": 22.44, "RPBE": 22.39, "PBEsol": 22.39}, "shifts": [{"from": "the substrate's own line", "eV": {"r²SCAN": 0.87, "RPBE": 0.83, "PBEsol": 0.82}, "initial-state_part_in_r²SCAN_eV": 0.99, "final-state_part_in_r²SCAN_eV": -0.12}], "in_r²SCAN": {"bader_charge_without_and_with_the_hole_e": [0.4, -0.27], "correction_for_the_hole's_images_already_included_eV": 0.0}}, {"line": "Ta 4f7/2", "atom": "Ta7", "which_is": "surface Ta bonded to 10 Ta, and to F of the species", "atoms_like_it_with_itself": 6, "bond_lengths_ang": {"Ta": "2.79 to 3.30", "species F": [2.29]}, "height_over_the_clean_face's_outermost_heavy_atom_ang": 0.1, "binding_energy_eV": {"r²SCAN": 22.2, "RPBE": 22.16, "PBEsol": 22.17}, "shifts": [{"from": "the substrate's own line", "eV": {"r²SCAN": 0.63, "RPBE": 0.6, "PBEsol": 0.61}, "initial-state_part_in_r²SCAN_eV": 0.76, "final-state_part_in_r²SCAN_eV": -0.13}], "in_r²SCAN": {"bader_charge_without_and_with_the_hole_e": [0.08, -0.57], "range_of_the_like_atoms'_initial-state_shifts_from_this_one_eV": [-0.18, 0.36], "correction_for_the_hole's_images_already_included_eV": 0.0}}], "agreement_of_the_functionals": {"shifts_whose_sign_they_agree_on": 7, "shifts_whose_sign_they_disagree_on": 0, "their_mean_span": "0.18 eV, or 6% of the shifts' mean size"}, "clean_face's_top_atoms'_binding_energies_in_r²SCAN_eV": ["Ta bonded to 10 Ta, 0.0 Å deep: 21.91", "Ta bonded to 14 Ta, 2.2 Å deep: 21.58"], "structure": {"about": "In Å, with z along the outward normal. The atoms with lines are numbered, and the rest of the species and the slab's nearest atoms follow.", "cell_ang": [[11.41, 0.0, 0.0], [-3.803, 10.757, 0.0], [0.0, 0.0, 21.0]], "atoms": ["W1 0.00 0.00 0.00", "F2 -1.20 -3.08 -0.83", "F3 -1.49 1.33 0.24", "F4 -0.87 -1.28 1.05", "Ta5 -0.85 -1.29 -2.11", "Ta6 -2.66 -4.01 -2.13", "Ta7 -5.52 -3.91 -2.09", "F 1.74 -0.99 0.25", "F 1.13 1.66 -0.01", "F -3.96 -2.87 -0.77", "Ta 2.00 -1.22 -1.84", "Ta -1.83 1.36 -1.86", "Ta 1.09 1.49 -2.13", "Ta 0.27 -4.03 -2.17", "Ta -3.73 -1.15 -2.12", "Ta -1.75 -2.59 -4.41", "Ta -4.61 -2.56 -4.36", "Ta -3.63 -5.26 -4.43", "Ta -1.71 -6.64 -2.17", "Ta -4.56 -6.55 -2.22", "Ta -8.35 -3.93 -2.14", "Ta -6.51 -5.24 -4.40", "Ta 0.13 0.10 -4.40", "Ta -6.57 -1.18 -2.21", "Ta -0.77 -5.28 -4.40", "Ta 1.10 -2.58 -4.37", "Ta -2.71 0.11 -4.40", "Ta -7.46 -6.55 -2.21", "Ta -7.47 -2.57 -4.39", "Ta -7.47 1.47 -2.21"]}, "run_times": ["the ground state of a slab in VASP, in PBEsol and then RPBE and then r²SCAN (71 atoms): 3,490 s on 16 vCPUs (Intel Xeon).", "a core hole of a slab in VASP, in PBEsol and then RPBE and then r²SCAN, 7 runs (71 atoms): 2,539 to 5,428 s each on 16 vCPUs (AMD EPYC, Intel Xeon)."]}